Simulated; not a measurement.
{"material": "amorphous In₇₈Zn₂₂ oxide", "nominal_atomic_percent": {"In": 32.64, "O": 58.16, "Zn": 9.21}, "how_its_cells_were_made": "The learned potential PET-MAD-S 1.6 cooled 6 melts of about 98 atoms (starting temperature 3100 to 3400 K) at 69 to 75 K/ps, with its pressure corrected to DFT's, to 45% of their starting temperature, and then to 300 K in a few ps. VASP, in r²SCAN+rVV10 without spin, then relaxed each glass's atoms and volume at 0 K. Springs kept the hot anions from pairing. So fast a quench leaves more disorder than a real glass has, and the composition may really crystallise or unmix.", "cell": "Number 4 of 6. One cell's values scatter about the glass's.", "atoms_in_the_cell": {"In": 32, "O": 57, "Zn": 9}, "structure": {"method": "A learned potential's quench, last relaxed in r²SCAN+rVV10 by our DFT code.", "cubic_cell_side_angstrom": 10.844, "positions_angstrom": {"In": [[2.79, 5.39, 7.56], [5.69, 5.78, 6.14], [6.28, 2.57, 0.56], [5.05, 2.73, 8.06], [10.11, 9.47, 0.03], [3.61, 1.59, 2.01], [7.73, 0.71, 2.81], [8.67, 1.84, 5.66], [10.06, 2.29, 0.27], [4.98, 10.49, 3.96], [4.63, 10.61, 9.35], [7.66, 0.71, 8.62], [2.79, 3.02, 5.2], [8.14, 3.96, 8.45], [1.9, 1.17, 9.67], [4.26, 8.33, 1.55], [5.65, 3.31, 4.28], [2.27, 0.05, 6.69], [2.55, 7.96, 9.57], [10.39, 9.78, 7.62], [5.61, 5.91, 9.65], [4.54, 5.06, 1.92], [10.78, 4.62, 5.76], [8.97, 6.01, 0.36], [2.51, 4.51, 10.56], [4.54, 8.56, 6.94], [7.04, 7.23, 3.62], [7.11, 9.08, 0.48], [7.6, 9.33, 6.07], [8.26, 4.08, 2.79], [0.7, 4.04, 2.6], [2.84, 6.2, 4.16]], "O": [[5.92, 1.42, 9.65], [3.2, 0.42, 0.19], [6.84, 5.69, 7.84], [4.26, 7.11, 8.46], [8.78, 0.14, 6.91], [7.34, 7.19, 10.32], [1.52, 2.13, 2.35], [3.6, 9.72, 5.43], [5.15, 9.11, 10.65], [8.97, 8.23, 7.26], [9.36, 5.63, 9.14], [3.88, 4.29, 3.73], [1.53, 4.6, 4.46], [0.32, 0.41, 0.17], [4.23, 1.67, 4.12], [8.06, 6.08, 2.21], [1.6, 3.75, 7.0], [0.38, 6.44, 6.59], [3.97, 3.27, 0.76], [1.26, 7.48, 3.74], [0.69, 0.72, 8.03], [9.97, 4.24, 1.15], [1.94, 5.39, 1.59], [6.22, 8.76, 2.42], [0.37, 8.59, 9.16], [6.21, 3.88, 2.21], [8.28, 2.18, 1.38], [3.5, 1.3, 8.11], [1.03, 3.05, 9.96], [3.41, 10.01, 2.69], [7.03, 2.43, 7.34], [6.85, 4.19, 10.15], [3.67, 6.51, 6.04], [6.03, 9.98, 7.7], [6.88, 10.66, 4.61], [0.68, 10.05, 2.88], [1.55, 1.4, 5.28], [9.57, 3.36, 6.85], [2.26, 8.42, 0.72], [9.15, 2.22, 9.25], [4.65, 3.76, 6.23], [4.23, 6.3, 0.3], [6.8, 5.26, 4.53], [7.49, 2.49, 4.13], [8.67, 9.95, 1.66], [1.7, 6.04, 9.26], [3.05, 9.55, 8.29], [8.37, 9.94, 9.77], [0.77, 9.42, 5.95], [9.93, 3.86, 3.99], [5.74, 0.93, 1.9], [4.45, 6.88, 3.05], [4.04, 4.35, 8.96], [10.26, 7.58, 0.86], [8.87, 8.26, 4.46], [6.13, 7.85, 5.63], [9.51, 0.68, 4.06]], "Zn": [[1.05, 7.19, 1.76], [0.53, 1.03, 3.67], [10.63, 7.78, 5.31], [9.71, 9.53, 3.3], [1.81, 10.28, 1.33], [10.81, 6.72, 8.48], [2.0, 9.3, 4.16], [0.17, 2.67, 8.05], [8.06, 7.18, 8.5]]}}, "density": {"method": "The volume that VASP's r²SCAN+rVV10 gave after the learned potential's quench.", "known_error": "It was 4% from the measured density (root mean square) in 45 oxide glasses and dense films.", "g_per_cm3": 6.74}, "thermal_conductivity": {"method": "Calculated by the harmonic theory of Allen and Feldman, in r²SCAN+rVV10 without spin, by our plane-wave PAW DFT code. That relaxed the cell's atoms again at its volume, to 0.003 eV/Å, and found its force constants by perturbation theory, at 500 eV and Γ. They were interpolated to 4×4×4 wavevectors, with the long-ranged forces of the Born charges. A mode's diffusivity sums its couplings to the others by the heat flux, and we gave that sum's delta function a Gaussian's standard deviation of 0.99 meV, which is four spacings of the lower half of the modes. The modes have Bose–Einstein statistics, and the structure is frozen at every temperature. Anharmonicity, the long free paths of sound waves, any electrons' heat and a film's interfaces are left out.", "known_error": "It usually reads low, and it failed its check on films. For about 55 bulk oxide glasses at room temperature, it gave a median 0.8 of the measured value, and 0.65 to 1.1 for eight in ten. About a quarter of those were measured as diffusivities, which we multiplied by our own heat capacities. For 19 oxide and nitride films the median was 0.8 too, but that range was 0.5 to 1.6, and it predicted the changes between one laboratory's films no better than assuming none. In–Zn and In–Ga–Zn oxides read 0.45 to 0.75, and no oxide of Hf or Zr could be checked. Other temperatures are nearly unchecked, and the cold values can be much lower still, as Si₃N₄'s was at 100 K.", "at_300_k_w_per_m_k": 0.825, "along_x_y_and_z_at_300_k_w_per_m_k": [0.823, 0.81, 0.842], "by_temperature_w_per_m_k": {"100 K": 0.472, "150 K": 0.616, "200 K": 0.714, "250 K": 0.78, "300 K": 0.825, "400 K": 0.878, "500 K": 0.907, "600 K": 0.923}}, "dielectric_response": {"method": "Perturbation theory in r²SCAN+rVV10 by our DFT code, on a shifted 2×2×2 mesh, with the ions' part from the harmonic modes at Γ. One soft mode can dominate that part in a cell.", "known_error": "These weren't themselves checked against measurements. In 356 oxide cells both constants were a median 2% above those of a method in VASP, whose static constant erred by about 25% against measured oxides. That one was 1.6 to 1.8 times too high for five of nine films with much La or Zr, and only 0.4 to 0.6 of the four highest measured constants, those of Nb₂O₅, SrTa₂O₆, LaLuO₃ and a bismuth borate.", "electronic_dielectric_constant": 4.55, "static_dielectric_constant": 16.3, "mean_born_charges_e": {"In": 3.25, "O": -2.17, "Zn": 2.19}}, "run_times": ["r²SCAN+rVV10 relaxation, perturbation theory with a field and Allen–Feldman sums in our DFT code (98 atoms): 588 s on 16 vCPUs (AMD EPYC)."]}